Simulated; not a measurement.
{"material": "amorphous La₀.₆Sc₀.₄O₁.₅ on SiGe", "family": "amorphous insulators on silicon, germanium and other cubic channels", "design": {"channel": "SiGe", "host": "La", "guest": "Sc", "share": 0.4, "nitrogen": 0}, "what": "one periodic stack of amorphous La₀.₆Sc₀.₄O₁.₅ and SiGe(001), with two interfaces", "formula": "La26Sc18Ge44O82Si44", "method": "A stack is periodic, with two abrupt interfaces on SiGe(001), and has no native oxide, interlayer, hydrogen or fixed charge. The insulator has just enough extra anions to take the electrons of the faces' cut bonds. The channel is an unstrained, ordered cell of eight atoms, and not a random alloy. The insulator was melted and quenched between the faces by the learned potential PET-MAD, with every mass set to 25 u, under restraints that keep the channel whole, its back bonds free of anions, the anions apart and the film unpolarised. Then r²SCAN relaxed it for up to about eight steps at one k-point, with the channel's inner planes held, and lined up the two sides by the potentials at their atoms. The insulator's edges are medians over 6 cells of the glass alone, which PET-MAD quenched and r²SCAN relaxed. They are from PBE0 with 1/ε∞ of exact exchange, in one snapshot of PET-MAD's zero-point and 300 K vibrations. The channel's edges are HSE06's at r²SCAN's lattice, with the valence edge raised as spin–orbit coupling raises r²SCAN's. The code is our DFT code, but for the channel's lattice and spin–orbit shift and the glass's ε∞, which are VASP's.", "check_against_measurements": {"summary": "This method failed its check, against internal photoemission from one group on 12 channels and photoemission from seven groups on silicon. Between channels, a change in the insulator's conduction edge over the channel's valence edge was 0.68 eV off (root mean square), where 0.5 was allowed and predicting no change gives 0.70. A change of insulator was 0.69 eV off for electrons, against 0.64, and 0.87 for holes, against 0.92. Without silica, both were about twice as far off as predicting no change. Against internal photoemission, the conduction edges of insulators other than silica lay 0.5 eV too low on silicon, on average, and 0.5 eV too high on germanium. Barriers for holes were 0.7 eV too high on average, and Al₂O₃'s and HfO₂'s on silicon 0.9 to 2.3 eV too high. Nine of the alloy channels weren't compared, SiGe among them. The channel's gap, which the barrier for electrons subtracts, is unchecked, as are the density, the permittivity and the bonds.", "properties": {}}, "caveats": ["The potential feels no long-range field, and it sets where the ions near the interface end up, and so the interface's dipole. Melting eight pairs again in r²SCAN moved their mean barriers by up to 0.7 eV, and the standard errors leave that out.", "A stack has a gap if r²SCAN gives it over 0.3 eV at its one k-point. The others are averaged in, and the mean is unsound if they are the majority.", "By our own rule, a cell is partly crystallised if its cations' strongest Bragg peak is over half a perfect crystal's. Glassy ones have 0.15 to 0.4 of it, and some lie between.", "The hybrid's gaps of these glasses can miss those of real films by about 2 eV either way. Silica's is 9.9 eV against a measured 8.9 (Afanas'ev and Stesmans, 2000)."], "this_stack": {"electron_barrier_ev": 2.078, "hole_barrier_ev": 2.413, "r2scan_gap_at_one_k_point_ev": 1.126}, "mean_of_all_stacks": {"electron_barrier_ev": 2.209, "hole_barrier_ev": 2.282, "percent_with_a_gap": 70.0}, "partly_crystallised": false, "strongest_bragg_peak_of_the_cations": 0.223, "mean_atom_of_the_channel_faces": {"bonds_to_insulator_anions": 2.0, "bonds_to_insulator_cations": 0.0, "bonds_along_the_face": 0.0, "share_with_under_four_bonds": 0.0}, "largest_force_left_ev_angstrom": 0.122, "quench_ps": 14.4, "structure_from_learned_potential": {"lattice_angstrom": [[11.106, 0.0, 0.0], [0.0, 11.106, 0.0], [0.0, 0.0, 31.414]], "sites_fractional": [["Si", 0.0181, 0.9986, 0.4352], ["Ge", 0.2326, 0.2098, 0.4451], ["Si", 0.99, 0.4684, 0.445], ["Ge", 0.2634, 0.7771, 0.4381], ["Si", 0.4852, 0.9686, 0.4428], ["Ge", 0.7684, 0.2715, 0.4416], ["Si", 0.5247, 0.5059, 0.442], ["Ge", 0.7317, 0.7212, 0.4465], ["Si", 0.1243, 0.3631, 0.4009], ["Ge", 0.3853, 0.1171, 0.399], ["Si", 0.1268, 0.8753, 0.3908], ["Ge", 0.3852, 0.6231, 0.3999], ["Si", 0.6263, 0.3751, 0.3958], ["Ge", 0.8776, 0.1213, 0.3984], ["Si", 0.6194, 0.8612, 0.3995], ["Ge", 0.886, 0.618, 0.4016], ["Si", 0.0024, 0.2469, 0.354], ["Ge", 0.2531, 0.0048, 0.3515], ["Si", 0.0001, 0.7448, 0.3535], ["Ge", 0.2465, 0.4983, 0.3568], ["Si", 0.5031, 0.2482, 0.3541], ["Ge", 0.7428, 0.9968, 0.3558], ["Si", 0.5015, 0.7461, 0.353], ["Ge", 0.7505, 0.5042, 0.3538], ["Si", 0.1223, 0.125, 0.3093], ["Ge", 0.3778, 0.375, 0.3093], ["Si", 0.1223, 0.625, 0.3093], ["Ge", 0.3778, 0.875, 0.3093], ["Si", 0.6223, 0.125, 0.3093], ["Ge", 0.8778, 0.375, 0.3093], ["Si", 0.6223, 0.625, 0.3093], ["Ge", 0.8778, 0.875, 0.3093], ["Si", 0.0027, 0.0, 0.2652], ["Ge", 0.2472, 0.25, 0.2652], ["Si", 0.0027, 0.5, 0.2652], ["Ge", 0.2472, 0.75, 0.2652], ["Si", 0.5027, 0.0, 0.2652], ["Ge", 0.7472, 0.25, 0.2652], ["Si", 0.5027, 0.5, 0.2652], ["Ge", 0.7472, 0.75, 0.2652], ["Si", 0.1223, 0.375, 0.221], ["Ge", 0.3778, 0.125, 0.221], ["Si", 0.1223, 0.875, 0.221], ["Ge", 0.3778, 0.625, 0.221], ["Si", 0.6223, 0.375, 0.221], ["Ge", 0.8778, 0.125, 0.221], ["Si", 0.6223, 0.875, 0.221], ["Ge", 0.8778, 0.625, 0.221], ["Si", 0.0027, 0.25, 0.1768], ["Ge", 0.2472, 0.0, 0.1768], ["Si", 0.0027, 0.75, 0.1768], ["Ge", 0.2472, 0.5, 0.1768], ["Si", 0.5027, 0.25, 0.1768], ["Ge", 0.7472, 0.0, 0.1768], ["Si", 0.5027, 0.75, 0.1768], ["Ge", 0.7472, 0.5, 0.1768], ["Si", 0.1223, 0.125, 0.1326], ["Ge", 0.3778, 0.375, 0.1326], ["Si", 0.1223, 0.625, 0.1326], ["Ge", 0.3778, 0.875, 0.1326], ["Si", 0.6223, 0.125, 0.1326], ["Ge", 0.8778, 0.375, 0.1326], ["Si", 0.6223, 0.625, 0.1326], ["Ge", 0.8778, 0.875, 0.1326], ["Si", 0.0045, 0.0005, 0.0861], ["Ge", 0.2441, 0.2519, 0.0849], ["Si", 0.0044, 0.4996, 0.0885], ["Ge", 0.2455, 0.7532, 0.0874], ["Si", 0.4963, 0.0064, 0.0908], ["Ge", 0.7504, 0.2497, 0.0878], ["Si", 0.5056, 0.4989, 0.0876], ["Ge", 0.7517, 0.7465, 0.0878], ["Si", 0.117, 0.3817, 0.04], ["Ge", 0.3794, 0.1247, 0.0423], ["Si", 0.1212, 0.8771, 0.0398], ["Ge", 0.3876, 0.6335, 0.0456], ["Si", 0.6293, 0.3767, 0.0431], ["Ge", 0.8841, 0.1304, 0.0419], ["Si", 0.6244, 0.8872, 0.0513], ["Ge", 0.8903, 0.6262, 0.0431], ["Si", 0.9795, 0.2704, 0.9946], ["Ge", 0.2684, 0.9839, 0.9933], ["Si", 0.0194, 0.7352, 0.9953], ["Ge", 0.2389, 0.5336, 0.0007], ["Si", 0.5237, 0.2336, 0.0024], ["Ge", 0.7277, 0.0184, 0.0029], ["Si", 0.5001, 0.7826, 0.0065], ["Ge", 0.774, 0.4904, 0.9971], ["Sc", 0.544, 0.3431, 0.6226], ["O", 0.8459, 0.838, 0.7405], ["Sc", 0.4702, 0.4285, 0.9219], ["O", 0.4638, 0.0526, 0.561], ["O", 0.251, 0.4982, 0.5695], ["O", 0.261, 0.7141, 0.644], ["Sc", 0.671, 0.5346, 0.673], ["Sc", 0.1886, 0.5089, 0.7544], ["O", 0.5894, 0.8955, 0.6186], ["O", 0.449, 0.3079, 0.9684], ["O", 0.8343, 0.1844, 0.8935], ["O", 0.3093, 0.9998, 0.6381], ["O", 0.7238, 0.6627, 0.7888], ["O", 0.0426, 0.4765, 0.6322], ["O", 0.3071, 0.3651, 0.7813], ["La", 0.6256, 0.0595, 0.9006], ["O", 0.5692, 0.8747, 0.7651], ["O", 0.8357, 0.5674, 0.7013], ["Sc", 0.3282, 0.9622, 0.5343], ["O", 0.0482, 0.2102, 0.9549], ["O", 0.3006, 0.5021, 0.9502], ["La", 0.016, 0.0413, 0.8948], ["O", 0.3952, 0.2902, 0.6634], ["O", 0.0198, 0.1797, 0.6682], ["O", 0.2345, 0.999, 0.9381], ["O", 0.7535, 0.5572, 0.9459], ["O", 0.3562, 0.0785, 0.8133], ["La", 0.3511, 0.6153, 0.5254], ["Sc", 0.3332, 0.0275, 0.8778], ["Sc", 0.8956, 0.6655, 0.7526], ["O", 0.3397, 0.546, 0.7166], ["La", 0.8225, 0.1669, 0.617], ["O", 0.7709, 0.7542, 0.5006], ["O", 0.4728, 0.5928, 0.8896], ["Sc", 0.8175, 0.3577, 0.9068], ["La", 0.8372, 0.1986, 0.815], ["O", 0.4527, 0.4492, 0.4816], ["O", 0.1093, 0.1, 0.4574], ["La", 0.6551, 0.2152, 0.7057], ["O", 0.6301, 0.5959, 0.4609], ["O", 0.5753, 0.6929, 0.6899], ["O", 0.0273, 0.3948, 0.7775], ["La", 0.9623, 0.016, 0.7177], ["Sc", 0.1418, 0.7508, 0.8248], ["O", 0.2685, 0.6517, 0.7885], ["O", 0.1142, 0.1417, 0.7604], ["O", 0.1831, 0.367, 0.7045], ["O", 0.1341, 0.6505, 0.9813], ["O", 0.4908, 0.2122, 0.7524], ["O", 0.8199, 0.0125, 0.5644], ["O", 0.1271, 0.1858, 0.8578], ["La", 0.3657, 0.7468, 0.9186], ["O", 0.7311, 0.633, 0.6188], ["O", 0.9074, 0.0045, 0.832], ["O", 0.5553, 0.0155, 0.4841], ["O", 0.575, 0.7368, 0.9656], ["Sc", 0.4622, 0.0247, 0.7586], ["O", 0.7469, 0.9441, 0.9532], ["La", 0.5057, 0.234, 0.5136], ["O", 0.9092, 0.5741, 0.5591], ["Sc", 0.1949, 0.0068, 0.7921], ["Sc", 0.1874, 0.8684, 0.612], ["O", 0.5023, 0.5026, 0.8116], ["O", 0.0922, 0.9022, 0.6711], ["O", 0.8172, 0.4062, 0.8406], ["O", 0.936, 0.7786, 0.9566], ["O", 0.7945, 0.0407, 0.6754], ["La", 0.1667, 0.3572, 0.9104], ["O", 0.3322, 0.8116, 0.5657], ["Sc", 0.3319, 0.5355, 0.8419], ["O", 0.6995, 0.2344, 0.489], ["O", 0.4609, 0.9108, 0.8878], ["O", 0.5749, 0.438, 0.7197], ["O", 0.7188, 0.3645, 0.6497], ["O", 0.1065, 0.8608, 0.7711], ["O", 0.235, 0.6691, 0.8715], ["O", 0.653, 0.1029, 0.8247], ["O", 0.1798, 0.9236, 0.8519], ["O", 0.7289, 0.7703, 0.8797], ["O", 0.8373, 0.2149, 0.7402], ["La", 0.0524, 0.4228, 0.5581], ["O", 0.2022, 0.7332, 0.4874], ["La", 0.2256, 0.141, 0.6845], ["Sc", 0.4087, 0.3683, 0.7249], ["O", 0.6196, 0.1336, 0.9813], ["La", 0.9367, 0.6555, 0.6319], ["La", 0.2169, 0.7826, 0.7149], ["O", 0.5727, 0.3724, 0.5617], ["La", 0.5142, 0.6402, 0.7575], ["O", 0.0416, 0.7817, 0.5831], ["La", 0.9724, 0.3677, 0.7022], ["La", 0.6523, 0.9103, 0.5456], ["La", 0.666, 0.5653, 0.8552], ["La", 0.6949, 0.5495, 0.5514], ["O", 0.9651, 0.9228, 0.475], ["O", 0.9833, 0.6561, 0.8138], ["O", 0.6286, 0.3756, 0.8954], ["O", 0.2931, 0.2092, 0.4967], ["Sc", 0.9848, 0.4871, 0.8366], ["O", 0.3871, 0.8653, 0.988], ["O", 0.0551, 0.5246, 0.4862], ["Sc", 0.1575, 0.2821, 0.8022], ["O", 0.5318, 0.0322, 0.6957], ["O", 0.4965, 0.5154, 0.6321], ["O", 0.1609, 0.4438, 0.8408], ["Sc", 0.7534, 0.7551, 0.9405], ["La", 0.4839, 0.2677, 0.8275], ["La", 0.4731, 0.7186, 0.6216], ["O", 0.361, 0.3787, 0.8762], ["O", 0.961, 0.2431, 0.5659], ["La", 0.2596, 0.4933, 0.6471], ["O", 0.3676, 0.8918, 0.4634], ["O", 0.6082, 0.17, 0.6243], ["La", 0.0032, 0.0713, 0.5321], ["O", 0.8664, 0.3582, 0.9775], ["O", 0.0705, 0.618, 0.7231], ["O", 0.4538, 0.1549, 0.8897], ["O", 0.1717, 0.9955, 0.5598], ["O", 0.8827, 0.3778, 0.461], ["La", 0.9948, 0.7291, 0.5152], ["Sc", 0.4837, 0.0405, 0.6285], ["La", 0.6715, 0.8777, 0.6941], ["O", 0.3012, 0.9775, 0.7372], ["O", 0.5432, 0.6872, 0.5502], ["O", 0.9815, 0.4371, 0.8991], ["La", 0.7468, 0.8696, 0.8122]]}, "structure_after_r2scan": {"lattice_angstrom": [[11.106, 0.0, 0.0], [0.0, 11.106, 0.0], [0.0, 0.0, 31.414]], "sites_fractional": [["Si", 0.0155, 0.0022, 0.4354], ["Ge", 0.2318, 0.206, 0.4453], ["Si", 0.9815, 0.4671, 0.4448], ["Ge", 0.2545, 0.7753, 0.4361], ["Si", 0.4733, 0.9689, 0.4425], ["Ge", 0.7649, 0.2666, 0.4399], ["Si", 0.5185, 0.5102, 0.4427], ["Ge", 0.7247, 0.7242, 0.4468], ["Si", 0.1226, 0.3634, 0.4024], ["Ge", 0.3814, 0.1182, 0.3976], ["Si", 0.1207, 0.8761, 0.3904], ["Ge", 0.3806, 0.6245, 0.3995], ["Si", 0.6214, 0.3753, 0.397], ["Ge", 0.8762, 0.1219, 0.3972], ["Si", 0.6148, 0.8638, 0.4005], ["Ge", 0.8809, 0.6203, 0.4022], ["Si", 0.0029, 0.2472, 0.3539], ["Ge", 0.2506, 0.0025, 0.3508], ["Si", 0.9967, 0.7437, 0.3531], ["Ge", 0.2448, 0.4961, 0.3565], ["Si", 0.5019, 0.249, 0.3536], ["Ge", 0.7417, 0.9955, 0.3554], ["Si", 0.5003, 0.7464, 0.353], ["Ge", 0.7481, 0.5027, 0.3542], ["Si", 0.1223, 0.125, 0.3093], ["Ge", 0.3778, 0.375, 0.3093], ["Si", 0.1223, 0.625, 0.3093], ["Ge", 0.3778, 0.875, 0.3093], ["Si", 0.6223, 0.125, 0.3093], ["Ge", 0.8778, 0.375, 0.3093], ["Si", 0.6223, 0.625, 0.3093], ["Ge", 0.8778, 0.875, 0.3093], ["Si", 0.0027, 0.0, 0.2652], ["Ge", 0.2472, 0.25, 0.2652], ["Si", 0.0027, 0.5, 0.2652], ["Ge", 0.2472, 0.75, 0.2652], ["Si", 0.5027, 0.0, 0.2652], ["Ge", 0.7472, 0.25, 0.2652], ["Si", 0.5027, 0.5, 0.2652], ["Ge", 0.7472, 0.75, 0.2652], ["Si", 0.1223, 0.375, 0.221], ["Ge", 0.3778, 0.125, 0.221], ["Si", 0.1223, 0.875, 0.221], ["Ge", 0.3778, 0.625, 0.221], ["Si", 0.6223, 0.375, 0.221], ["Ge", 0.8778, 0.125, 0.221], ["Si", 0.6223, 0.875, 0.221], ["Ge", 0.8778, 0.625, 0.221], ["Si", 0.0027, 0.25, 0.1768], ["Ge", 0.2472, 0.0, 0.1768], ["Si", 0.0027, 0.75, 0.1768], ["Ge", 0.2472, 0.5, 0.1768], ["Si", 0.5027, 0.25, 0.1768], ["Ge", 0.7472, 0.0, 0.1768], ["Si", 0.5027, 0.75, 0.1768], ["Ge", 0.7472, 0.5, 0.1768], ["Si", 0.1223, 0.125, 0.1326], ["Ge", 0.3778, 0.375, 0.1326], ["Si", 0.1223, 0.625, 0.1326], ["Ge", 0.3778, 0.875, 0.1326], ["Si", 0.6223, 0.125, 0.1326], ["Ge", 0.8778, 0.375, 0.1326], ["Si", 0.6223, 0.625, 0.1326], ["Ge", 0.8778, 0.875, 0.1326], ["Si", 0.0027, 0.0012, 0.0865], ["Ge", 0.2432, 0.2523, 0.0855], ["Si", 0.0023, 0.5004, 0.0889], ["Ge", 0.2446, 0.7538, 0.0874], ["Si", 0.4944, 0.0075, 0.0909], ["Ge", 0.7504, 0.2494, 0.0884], ["Si", 0.5034, 0.5001, 0.0883], ["Ge", 0.7498, 0.7483, 0.0886], ["Si", 0.1144, 0.3808, 0.0405], ["Ge", 0.3763, 0.1258, 0.0421], ["Si", 0.1184, 0.8775, 0.0402], ["Ge", 0.3845, 0.6316, 0.0452], ["Si", 0.6276, 0.3772, 0.045], ["Ge", 0.88, 0.1276, 0.0415], ["Si", 0.6214, 0.8859, 0.0515], ["Ge", 0.8854, 0.6274, 0.0442], ["Si", 0.9745, 0.2709, 0.9958], ["Ge", 0.2662, 0.9825, 0.9943], ["Si", 0.0138, 0.7356, 0.9968], ["Ge", 0.2325, 0.5336, 0.0012], ["Si", 0.5221, 0.2374, 0.0042], ["Ge", 0.7223, 0.0169, 0.0023], ["Si", 0.4962, 0.7816, 0.0071], ["Ge", 0.7695, 0.4898, 0.9993], ["Sc", 0.5389, 0.3592, 0.6238], ["O", 0.8304, 0.8573, 0.7431], ["Sc", 0.4575, 0.4284, 0.9208], ["O", 0.4566, 0.082, 0.564], ["O", 0.2393, 0.5166, 0.5681], ["O", 0.242, 0.7296, 0.6401], ["Sc", 0.6665, 0.5547, 0.674], ["Sc", 0.1749, 0.535, 0.7518], ["O", 0.5718, 0.9107, 0.6198], ["O", 0.452, 0.3148, 0.9701], ["O", 0.8224, 0.1996, 0.8967], ["O", 0.2969, 0.0124, 0.6411], ["O", 0.7122, 0.6761, 0.7886], ["O", 0.0341, 0.4917, 0.6329], ["O", 0.2903, 0.3957, 0.7819], ["La", 0.6274, 0.0869, 0.901], ["O", 0.5495, 0.8869, 0.7659], ["O", 0.8264, 0.5822, 0.7044], ["Sc", 0.324, 0.9993, 0.5323], ["O", 0.0418, 0.2128, 0.9553], ["O", 0.2897, 0.5001, 0.9503], ["La", 0.0063, 0.0513, 0.8951], ["O", 0.3785, 0.3199, 0.6605], ["O", 0.0065, 0.1969, 0.6687], ["O", 0.2344, 0.9998, 0.9394], ["O", 0.7454, 0.5523, 0.9479], ["O", 0.3456, 0.0904, 0.8144], ["La", 0.3449, 0.6327, 0.5247], ["Sc", 0.3322, 0.0305, 0.8783], ["Sc", 0.8823, 0.6844, 0.754], ["O", 0.3269, 0.568, 0.7137], ["La", 0.8102, 0.1826, 0.6185], ["O", 0.762, 0.7648, 0.5001], ["O", 0.462, 0.5928, 0.8899], ["Sc", 0.805, 0.375, 0.9084], ["La", 0.8367, 0.2137, 0.8168], ["O", 0.4475, 0.456, 0.4832], ["O", 0.1066, 0.1018, 0.4581], ["La", 0.6425, 0.2324, 0.7083], ["O", 0.6237, 0.6006, 0.4612], ["O", 0.5586, 0.7081, 0.69], ["O", 0.0143, 0.4231, 0.7773], ["La", 0.9499, 0.0319, 0.7181], ["Sc", 0.134, 0.7702, 0.8234], ["O", 0.2581, 0.6708, 0.7867], ["O", 0.096, 0.1637, 0.7615], ["O", 0.1718, 0.3846, 0.7054], ["O", 0.1279, 0.6507, 0.9827], ["O", 0.4632, 0.229, 0.7504], ["O", 0.8017, 0.0245, 0.5676], ["O", 0.0937, 0.2054, 0.8542], ["La", 0.3634, 0.7517, 0.9175], ["O", 0.7375, 0.6683, 0.6246], ["O", 0.8843, 0.0109, 0.8373], ["O", 0.5257, 0.0144, 0.4875], ["O", 0.5712, 0.7366, 0.9662], ["Sc", 0.445, 0.0389, 0.7575], ["O", 0.7398, 0.9478, 0.9519], ["La", 0.511, 0.244, 0.5133], ["O", 0.901, 0.588, 0.5617], ["Sc", 0.1797, 0.03, 0.793], ["Sc", 0.1802, 0.8893, 0.6073], ["O", 0.4881, 0.5161, 0.8095], ["O", 0.0668, 0.9081, 0.6683], ["O", 0.8097, 0.4203, 0.842], ["O", 0.9282, 0.7786, 0.9586], ["O", 0.7809, 0.0579, 0.6781], ["La", 0.1494, 0.367, 0.9103], ["O", 0.3242, 0.8401, 0.5629], ["Sc", 0.3177, 0.5422, 0.8401], ["O", 0.6998, 0.2129, 0.4861], ["O", 0.4587, 0.9136, 0.8858], ["O", 0.5591, 0.4511, 0.7164], ["O", 0.7187, 0.3833, 0.651], ["O", 0.0952, 0.883, 0.7711], ["O", 0.2305, 0.6848, 0.8693], ["O", 0.644, 0.13, 0.8242], ["O", 0.1671, 0.9428, 0.8527], ["O", 0.7223, 0.7643, 0.88], ["O", 0.8253, 0.2337, 0.7425], ["La", 0.0381, 0.4313, 0.5593], ["O", 0.1906, 0.7285, 0.4846], ["La", 0.2123, 0.1645, 0.6843], ["Sc", 0.3921, 0.388, 0.7243], ["O", 0.6175, 0.1372, 0.9831], ["La", 0.9422, 0.6831, 0.6334], ["La", 0.2015, 0.8084, 0.7115], ["O", 0.5856, 0.3719, 0.5631], ["La", 0.492, 0.6615, 0.7572], ["O", 0.0293, 0.8127, 0.5776], ["La", 0.9556, 0.3868, 0.7028], ["La", 0.637, 0.9166, 0.5468], ["La", 0.6515, 0.5702, 0.8527], ["La", 0.6834, 0.5659, 0.5621], ["O", 0.9592, 0.9275, 0.4748], ["O", 0.9767, 0.6755, 0.8136], ["O", 0.6153, 0.3779, 0.8934], ["O", 0.3013, 0.1926, 0.4957], ["Sc", 0.973, 0.509, 0.8384], ["O", 0.383, 0.8637, 0.9889], ["O", 0.0398, 0.523, 0.4873], ["Sc", 0.1405, 0.3083, 0.8009], ["O", 0.5195, 0.0458, 0.6971], ["O", 0.5191, 0.5387, 0.6244], ["O", 0.1451, 0.4599, 0.843], ["Sc", 0.7471, 0.7562, 0.9405], ["La", 0.4704, 0.2757, 0.8267], ["La", 0.4549, 0.7372, 0.6224], ["O", 0.3447, 0.3832, 0.8748], ["O", 0.9508, 0.2483, 0.5656], ["La", 0.2424, 0.5079, 0.6457], ["O", 0.354, 0.8914, 0.46], ["O", 0.5969, 0.1883, 0.6313], ["La", 0.985, 0.067, 0.5352], ["O", 0.8621, 0.3593, 0.9796], ["O", 0.059, 0.6429, 0.7204], ["O", 0.4459, 0.1625, 0.8911], ["O", 0.1695, 0.0265, 0.561], ["O", 0.8754, 0.3744, 0.4597], ["La", 0.9821, 0.731, 0.5133], ["Sc", 0.4716, 0.0579, 0.6303], ["La", 0.6609, 0.8907, 0.6939], ["O", 0.2814, 0.0037, 0.7364], ["O", 0.5375, 0.7102, 0.5518], ["O", 0.9682, 0.4558, 0.9011], ["La", 0.7267, 0.8795, 0.8141]]}, "definitions": "The barrier for holes is the channel's valence edge less the insulator's, and that for electrons is the insulator's conduction edge less the channel's. By our own rule, the glass's valence edge passes over one filled level for every 20 anions, which in oxides usually puts it 0.2 to 0.7 eV under the highest, and with nitrogen can put it further. Its conduction edge passes over up to as many empty levels that are spread over fewer than ten atoms.", "run_times": ["r²SCAN and HSE06 on the channel's crystal in our DFT code (8 atoms): 40 s on 16 vCPUs (AMD EPYC).", "melt, quench and vibrations of the glass with PET-MAD, 6 runs (100 atoms): 939 to 1,345 s each on 4 vCPUs (Intel Xeon).", "r²SCAN relaxation of the glass in our DFT code, 6 runs (100 atoms): 107 to 653 s each on 16 vCPUs (AMD EPYC, Intel Xeon).", "levels of the glass in our DFT code, once with HSE06 and twice with dielectric-dependent PBE0, 6 runs (100 atoms): 253 to 316 s each on 16 vCPUs (AMD EPYC).", "melt and quench of the insulator on the channel with PET-MAD, 10 runs (214 atoms): 508 to 1,032 s each on 16 vCPUs (AMD EPYC, Intel Xeon).", "r²SCAN relaxation of the stack in our DFT code, 10 runs (214 atoms): 209 to 1,281 s each on 16 vCPUs (AMD EPYC, Intel Xeon)."]}